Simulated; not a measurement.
{"formula": "NiAsO4·H2O", "space_group": "C2/c", "property": "electric field gradients and quadrupole couplings", "method": {"name": "r²SCAN+U (U = 2.4 eV on Ni)", "program": "our DFT code", "known_error": "In our tests on 74 crystals, none a known magnet or with a U, 83 quadrupole couplings lay typically 10% from the measured ones, but small ones can be far off, and in four salts with nearly degenerate d orbitals Fe's Mössbauer splittings were mostly 1.6 to 3 times too large."}, "notes": ["The gradients are for atoms at rest. Vzz is the tensor's principal value of largest size. A coupling is the size of eQVzz/h, for the isotope's tabulated quadrupole moment Q (Stone, IAEA, INDC(NDS)-0833, 2021). A site's number counts its element's sites in the structure's order.", "The gradient at Ni is less sure than the known error says. In our repeats of gradients over 0.3 × 10²¹ V/m² that passed our other checks, our DFT code's and VASP's sizes differed by over a quarter at 17 of 48 sites of Ni and 12 of 44 of Ir, against 4% of all others.", "The gradients are those of the magnetic state, whose order, uneven filling of the orbitals or slight distortion can give a site a gradient or an asymmetry that the structure's symmetry forbids. Where it makes a site's atoms differ, the largest is given. An NQR line leaves out the hyperfine field of that order, which would split it.", "Our tests had no ²H. Where water or a CH₃, NH₃ or NH₄ group turns, a measured coupling is an average, and can be far smaller.", "The remaining notes are on the crystal's structure and ground state.", "In our tests on oxides, the gap in r²SCAN with a U missed measured ones by 0.5 eV on average, and was about as often too wide as too narrow.", "r²SCAN+U can choose the wrong magnetic order, or give one to a crystal that really has none."], "caution": "Some of these results are doubtful; see the notes after them.", "structure": {"cell": {"a": 6.831, "b": 7.812, "c": 7.265, "beta": 113.26}, "sites": [["Ni", "4c", 0.25, 0.25, 0], ["H", "8f", 0.0783, 0.0455, 0.6933], ["As", "4e", 0, 0.432, 0.25], ["O", "4e", 0, 0.8778, 0.25], ["O", "8f", 0.0207, 0.3097, 0.0673], ["O", "8f", 0.2271, 0.4511, 0.8518]], "relaxed_in": "r²SCAN+U (U = 2.4 eV on Ni)", "starting_structure": "a calculated one from the Open Quantum Materials Database"}, "values": {"sites": {"Ni": {"Vzz_1e21_V_per_m2": -1.67, "asymmetry": 0.59, "isotope": "61Ni", "quadrupole_coupling_size_MHz": 6.54, "highest_NQR_line_MHz": 3.45}, "H": {"Vzz_1e21_V_per_m2": 2.9, "asymmetry": 0.08, "isotope": "2H", "quadrupole_coupling_size_MHz": 0.2, "highest_NQR_line_MHz": 0.154}, "As": {"Vzz_1e21_V_per_m2": -2.35, "asymmetry": 0.1, "Vzz_axis": "at 39° to its shortest bond (to O)", "isotope": "75As", "quadrupole_coupling_size_MHz": 17.7, "highest_NQR_line_MHz": 8.84}, "O1": {"Vzz_1e21_V_per_m2": 8.48, "asymmetry": 0.88, "isotope": "17O", "quadrupole_coupling_size_MHz": 5.25, "highest_NQR_line_MHz": 1.42}, "O2": {"Vzz_1e21_V_per_m2": 14.2, "asymmetry": 0.74, "isotope": "17O", "quadrupole_coupling_size_MHz": 8.76, "highest_NQR_line_MHz": 2.42}, "O3": {"Vzz_1e21_V_per_m2": 12.8, "asymmetry": 0.96, "isotope": "17O", "quadrupole_coupling_size_MHz": 7.95, "highest_NQR_line_MHz": 2.12}}}, "ground_state": {"method": "r²SCAN+U", "program": "our DFT code", "energy_above_hull_meV_per_atom": 65, "magnetic_order": "antiferromagnetic"}, "notes_on_the_results": {"notes": ["By Löwdin's projections, As's p orbital along the axis of Vzz holds 0.66 electrons, and the two across it 0.65 each on average. These counts move charge from anions to cations, so they compare only between sites with like neighbours, and to about 0.03 electron. In our tests an imbalance of under 0.2 electron followed the gradient poorly.", "Where the asymmetry is near 1, Vzz's sign and axis say little.", "The remaining notes are on the crystal's structure and ground state.", "The electrons with a U may settle in several states, and this is the lowest that a search found in this cell."]}, "run_times": {"this_property": ["Our DFT code, r²SCAN+U single point with electric field gradients (18 atoms, 245 k-points, spin-polarised): 49 s on 16 vCPUs (Intel Xeon).", "Our DFT code, r²SCAN+U single point (18 atoms, 245 k-points, spin-polarised): 81 s on 16 vCPUs (Intel Xeon).", "Together these used 35 vCPU-minutes."]}}